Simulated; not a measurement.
{"title": "HF breaking the Si–Si back bond of (*Si)(*SiH)₂SiF, with H₂O as the proton's relay, on Si(110), with one H on each top Si atom", "sort": "cleavage of a back bond", "process": "chemical etching, by neutral molecules or atoms in a vacuum, with no ions, light or solvent", "equation": "(*Si)(*SiH)₂SiF + HF(g) + H₂O(g) → (*SiH)₂SiF₂ + *SiH + H₂O(g)", "notation": "A star marks an atom that is bound to the rest of the solid, a dot a dangling bond, and (g) one molecule or atom in the gas.", "surface": "Si(110), with one H on each top Si atom. On the reacting Si atom, F took the place of H.", "molecules": ["HF, hydrogen fluoride", "H₂O, water"], "series": [{"series": "A molecule breaks one of a surface atom's bonds (the etchant: HF; the surface: Si(110), with one H on each top Si atom; the site: 1; the bond: to *Si (a back bond); the atom's end groups: F; the atom's bonds to the solid: 3)", "what_changes": "the proton's relay", "here": "H₂O"}, {"series": "A molecule breaks one of a surface atom's bonds (the etchant: HF; the proton's relay: H₂O; the surface: Si(110), with one H on each top Si atom; the site: 1; the atom's end groups: F; the atom's bonds to the solid: 3; the kind of bond: one to the solid)", "what_changes": "the bond", "here": "to *Si (a back bond)"}, {"series": "A molecule breaks one of a surface atom's bonds (the etchant: HF; the proton's relay: H₂O; the surface: Si(110), with one H on each top Si atom; the site: 1; the bond: to *Si (a back bond); the atom's bonds to the solid: 3)", "what_changes": "the atom's end groups", "here": "F"}, {"series": "A molecule breaks one of a surface atom's bonds (the etchant: HF; the proton's relay: H₂O; the atom's end groups: F; the atom's bonds to the solid: 3; the kind of bond: one to the solid)", "what_changes": "the surface and its site, and where an atom has unlike bonds the one that breaks", "here": "Si(110), with one H on each top Si atom; site 1; (*Si)(*SiH)₂SiF; bond to *Si (a back bond)"}, {"series": "A molecule breaks one of a surface atom's bonds (the etchant: HF; the proton's relay: H₂O; the surface: Si(110), with one H on each top Si atom; the site: 1; the atom's end groups at first: F; the kind of bond: one to the solid; the earlier steps' gas: HF)", "what_changes": "the number of earlier steps on that atom, and where an atom has unlike bonds the one that breaks", "here": "0, (*Si)(*SiH)₂SiF, bond to *Si (a back bond)"}], "method": {"slab": "The slab was cut from the bulk crystal, with 5 atomic layers and an H-capped back. The lowest layer and its H are held. For this record DFT relaxed all but the 24 held atoms of the slab's 84 (Si₆₀H₂₃F), in a periodic cell of 11.53 by 10.87 Å at 90° (1.25 nm²) that is 27.5 Å high. The cell's sides and the held atoms' places were set beforehand, with our DFT code, another plane-wave PAW code.", "dft": "Plane-wave PAW DFT in VASP 6.6.1, with a cutoff of 500 eV, a 2×2 mesh of k-points shifted from Γ by 0.5 and 0.5 of a step, Gaussian smearing of 0.01 eV and a dipole correction. Each gas is one molecule in a box, at the same cutoff. The PAW datasets are VASP's F_GW_new, H_GW, O_GW_new and Si, whose projectors are applied in real space on slabs. Structures were converged on r²SCAN+rVV10's own forces, to 0.03 eV/Å unless a doubt says otherwise, by our optimiser, in which a learned potential only chooses the next point. Each energy is then a single point from a fresh start, with its total moment held at a whole number. Where a closed shell on a slab had orbitals that polarise easily, or a narrow gap, a start with opposed moments was tried too, and a triplet if that won, if the gap was narrow or, in r²SCAN+rVV10, if one atom had filled and empty levels close together. A molecule with a small gap was tried at other total moments. Other methods began from r²SCAN+rVV10's moments, and on a slab kept an open shell's total. The lowest state is given, and that search can miss a lower one. The values in HSE06-D3(BJ), rev-vdW-DF2 and RPBE are such single points on r²SCAN+rVV10's structures, and not those methods' own minima or saddles. RPBE has no dispersion term, so can put a state that dispersion binds, as it does a large adsorbed molecule, far too high. Short launches in RPBE start each run, seed its spins, and print the charges of r²SCAN+rVV10's orbitals, which they then hold still. Their energies and forces, of which VASP can warn, aren't used. HSE06's exact exchange is on VASP's coarser grid (PRECFOCK = Fast), which by an estimate puts about 1% of such cases off by 0.02 to 0.05 eV, or over 10% of a small value.", "search": "Paths were searched with the potential PET-MAD (PET-MAD-S 1.6, learned from r²SCAN without spin), with D3(BJ) added. From 1 choice of reacting atoms it relaxed 154 poses with the bonds half made, tried to climb from 4 of them to saddles, and drove the bonds from 42 other starts, and found 2 paths, repeats included. 4 of the lowest paths were then tried in DFT. The record gives one that runs downhill from the gas if there is one, and otherwise the lowest, preferring those without side reactions. Each saddle has a negative curvature in DFT, and was followed down on both sides. A lower path, or another reaction altogether, may exist. Any barrier between the gas and the path's start wasn't searched for in DFT. Beside those counts, a second search from 23 new starts, with another learned potential, offered DFT two further paths. The lowest product was also sought by a second search, from new starts.", "clusters": "A value “on a cluster” is the slab's in HSE06-D3(BJ), plus the named method's less HSE06-D3(BJ)'s on H18F2OSi7, which is cut from each structure around the reacting atoms, with H on its 13 cut bonds. A gas is its own cluster. Those runs are PySCF's, all-electron and scalar-relativistic (X2C), with density fitting and no counterpoise correction. The functionals are in x2c-TZVPPall with added diffuse functions, and the VV10 and rVV10 terms are evaluated on densities that were converged without them. CCSD(T) is on restricted Hartree–Fock orbitals in x2c-TZVPPall, with a frozen core, and without the empty natural orbitals that MP2 and HSE06 hardly fill. MP2 adds those orbitals and the step to x2c-QZVPPall with diffuse functions, without extrapolating. Whatever the cluster leaves out, such as most of a molecule's binding by dispersion, stays the hybrid's. As a test of the cut, the change from r²SCAN+rVV10 to HSE06-D3(BJ) in the reaction energy differs by 0.04 eV between cluster and slab, or 4% of that value. In six steps of deposition, ωB97M-V's values on a cluster lay a mean 0.07 eV (6%) from its values on the whole slab in our DFT code, mostly binding more, and 0.19 eV (25%) for one adsorption.", "zero_point_terms": "They are harmonic, from the vibrations of 15 atoms at and around the reacting bonds, with all the others held. DFT's are from central differences of 0.03 Å, which soften the turning of an X–H, so that a free H₂'s or HF's reads up to about 200i cm⁻¹. "}, "known_errors": ["Where 17 saddles from the same search were set against experiments, mostly for small molecules on silicon and metals, r²SCAN+rVV10's energy from the gas was off by 0.38 eV on average (70% of their mean size), and too low in 16. Against seven measured activation energies of eliminations from silanes, halodisilanes and germanes in the gas, r²SCAN+rVV10 with zero-point terms was off by 0.18 eV on average (8%), and missed our mark on the changes between like reactions (0.28 eV off, or about 100% of their mean size). On those molecules ωB97M-V (7%) and CCSD(T) (5%) met our marks. The highest step of one atom's removal didn't predict the measured activation energies of eight whole etches of Si and SiO₂, and missed our mark. Three of those, all by halogens or their atoms, had a stage for which no path to a stable product was found, and the other five were off by 0.8 eV on average (about 80%). These checks, and any counts of repeated searches, are from calculations in our DFT code, another code. The quickest 26 of 28 steps that were searched afresh in both codes had the same sort of outcome, though in one a search found only a part of the path. Their r²SCAN+rVV10 barriers and other energies differed by a mean 0.018 eV (under 2%), and by at most 0.05 eV but for two reaction energies (0.13 and 0.28 eV), whose searches probably found different products. The other 2 weren't compared.", "In a random 44 steps with a whole barrier, a harder search from another seed moved that by a mean 0.04 eV (3%), and lowered no highest saddle by over 0.05 eV, but in two it found only a barrier 0.3 or 0.5 eV (5 or 48%) higher. Of eight with a partial or stray path, it lowered one by 1.05 eV (75% of those barriers' mean). Of 11 with no barrier, it gave a saddle in one. ", "Energies are electronic ones, extrapolated to no smearing, with no zero-point, thermal or entropy terms and no spin–orbit coupling. They hold for this slab and coverage, and the slab's size wasn't varied for this case."], "doubts": ["Some of these results are doubtful; see the notes after them."], "reacting_bonds": {"mechanism_searched": "The reacting Si atom gains F, and the Si atom from which it parts gains H. The proton goes by way of H₂O, which takes it and gives up one of its own.", "site_and_mechanism": "by a relay", "bonds_to_form": ["Si49–F85", "O87–H86", "Si46–H88"], "bonds_to_break": ["F85–H86", "O87–H88", "Si49–Si46"]}, "outcome": "One saddle was found on the path.", "values": [{"quantity": "barrier, for a part of the step", "definition": "The energy of the saddle less that of the adsorbed complex. The path itself starts 0.78 eV above the latter, and no barrier between those two was calculated.", "eV": {"r²SCAN+rVV10": 1.54, "CCSD(T) on a cluster": 1.67, "HSE06-D3(BJ)": 1.59, "rev-vdW-DF2": 1.55, "RPBE": 1.94, "ωB97M-V on a cluster": 1.52}, "agreement": "The slab's 3 methods with dispersion span 0.05 eV, or 3% of r²SCAN+rVV10's value.", "zero_point_term_to_add_eV": {"r²SCAN+rVV10": 0.01}}, {"quantity": "saddle's energy from the gas, for a part of the step", "definition": "The energy of the saddle less that of the reactants apart. It's negative where the saddle lies below the gas's level.", "eV": {"r²SCAN+rVV10": 0.7, "CCSD(T) on a cluster": 0.98, "HSE06-D3(BJ)": 0.82, "rev-vdW-DF2": 0.76, "RPBE": 1.57, "ωB97M-V on a cluster": 0.78}, "agreement": "The slab's 3 methods with dispersion agree on the sign, and span 0.12 eV, or 17% of r²SCAN+rVV10's value. RPBE, without dispersion, has the same sign as r²SCAN+rVV10.", "zero_point_term_to_add_eV": {"r²SCAN+rVV10": 0.17}}, {"quantity": "reverse barrier, for a part of the step", "definition": "The energy of the saddle less that of the path's end.", "eV": {"r²SCAN+rVV10": 1.94, "CCSD(T) on a cluster": 2.12, "HSE06-D3(BJ)": 1.82, "rev-vdW-DF2": 1.87, "RPBE": 2.23, "ωB97M-V on a cluster": 2.0}, "agreement": "The slab's 3 methods with dispersion span 0.12 eV, or 6% of r²SCAN+rVV10's value.", "zero_point_term_to_add_eV": {"r²SCAN+rVV10": 0.1}}, {"quantity": "adsorption energy", "definition": "The energy of the adsorbed complex less that of the reactants apart. It's negative where the gas binds, before it reacts. Only places near the reacting sites were searched.", "eV": {"r²SCAN+rVV10": -0.84, "CCSD(T) on a cluster": -0.69, "HSE06-D3(BJ)": -0.77, "rev-vdW-DF2": -0.79, "RPBE": -0.38, "ωB97M-V on a cluster": -0.74}, "agreement": "The slab's 3 methods with dispersion agree on the sign, and span 0.07 eV, or 8% of r²SCAN+rVV10's value. RPBE, without dispersion, has the same sign as r²SCAN+rVV10.", "zero_point_term_to_add_eV": {"r²SCAN+rVV10": 0.16}}, {"quantity": "reaction energy", "definition": "The energy of the products apart less that of the reactants apart. It's negative where the step releases energy. The surface after was relaxed from this path's end, and may not be in its lowest form.", "eV": {"r²SCAN+rVV10": -1.01, "CCSD(T) on a cluster": -0.94, "HSE06-D3(BJ)": -0.78, "rev-vdW-DF2": -0.89, "RPBE": -0.65, "ωB97M-V on a cluster": -1.02}, "agreement": "The slab's 3 methods with dispersion agree on the sign, and span 0.23 eV, or 23% of r²SCAN+rVV10's value. RPBE, without dispersion, has the same sign as r²SCAN+rVV10.", "zero_point_term_to_add_eV": {"r²SCAN+rVV10": 0.02}}, {"quantity": "reaction energy before anything leaves", "definition": "The energy of the path's end less that of the reactants apart.", "eV": {"r²SCAN+rVV10": -1.24, "CCSD(T) on a cluster": -1.14, "HSE06-D3(BJ)": -1.0, "rev-vdW-DF2": -1.11, "RPBE": -0.66, "ωB97M-V on a cluster": -1.21}, "agreement": "The slab's 3 methods with dispersion agree on the sign, and span 0.24 eV, or 19% of r²SCAN+rVV10's value. RPBE, without dispersion, has the same sign as r²SCAN+rVV10.", "zero_point_term_to_add_eV": {"r²SCAN+rVV10": 0.07}}, {"quantity": "desorption energy of what leaves", "definition": "The energy of the products apart less that of the path's end. It includes the surface's relaxation afterwards, and no barrier to it was searched for.", "eV": {"r²SCAN+rVV10": 0.23, "CCSD(T) on a cluster": 0.2, "HSE06-D3(BJ)": 0.21, "rev-vdW-DF2": 0.22, "RPBE": 0.01, "ωB97M-V on a cluster": 0.2}, "agreement": "The slab's 3 methods with dispersion agree on the sign, and span 0.02 eV, or 9% of r²SCAN+rVV10's value.", "zero_point_term_to_add_eV": {"r²SCAN+rVV10": -0.04}}], "notes": ["Where two minima follow each other on the path, the saddle between them wasn't located. They can differ in conformation or in bonding.", "A separate search over sites and conformers found no product of this equation alone that lies more than 0.05 eV below this path's.", "No rate is given, since the barrier or the vibrations that were calculated don't support one."], "states": {"about": "All of these are r²SCAN+rVV10's, unless a key names another method. An atom's number is its place in the cell, and a bonded neighbour is any atom within about 1.3 times the sum of the covalent radii, which at a saddle can be a mere contact. Energies count from the surface before the step, with any arriving gas far away. An imaginary wavenumber is from DFT's curvature along a direction that the optimiser's model gave, so its size is roughly a lower limit. Stiff vibrations are the harmonic ones above 1300 cm⁻¹, of the atoms around the reacting bonds alone. A slab's gap and edges are those of the whole thin slab at its k-points, surface states and underside included, so they aren't the material's own. Those points omit Γ, so they can overstate even the slab's gap, and serve only to compare states. Where a molecule has no bound empty level, its LUMO is a state of its box. The dipole is the whole cell's, and is positive where its positive end is on top. Bader's charges are left out where their basins were doubtful, and on a slab with covalent bonds between like atoms, where their signs can mislead. Hirshfeld's are on another scale, and are usually several times smaller. ", "in_order": [{"state": "the surface before the step", "is": "a minimum", "lengths_Å": {"Si49–Si46": 2.35}, "stiff_vibrations_per_cm": [2147, 2149], "bonded_neighbours_Å": {"Si46": "Si49 2.35, Si28 2.35, Si37 2.35, Si39 2.35", "Si49": "F84 1.62, Si58 2.34, Si56 2.34, Si46 2.35"}, "hirshfeld_charges_e": {"Si46": -0.01, "Si49": 0.18}, "gap_eV": {"r²SCAN+rVV10": 2.08, "HSE06-D3(BJ)": 2.51}, "band_edges_from_the_vacuum_eV": {"r²SCAN+rVV10": {"highest_filled": -5.45, "lowest_empty": -3.37}, "HSE06-D3(BJ)": {"highest_filled": -5.69, "lowest_empty": -3.18}}, "dipole_e_Å": -0.1}, {"state": "the first arriving gas", "is": "a molecule of HF", "lengths_Å": {"F85–H86": 0.92}, "stiff_vibrations_per_cm": [4055], "bonded_neighbours_Å": {"F85": "H86 0.92", "H86": "F85 0.92"}, "hirshfeld_charges_e": {"F85": -0.22, "H86": 0.22}, "homo_lumo_gap_eV": {"r²SCAN+rVV10": 9.72, "HSE06-D3(BJ)": 10.73}}, {"state": "the second arriving gas", "is": "a molecule of H₂O", "lengths_Å": {"O87–H88": 0.96}, "stiff_vibrations_per_cm": [1629, 3778, 3882], "bonded_neighbours_Å": {"O87": "H88 0.96, H89 0.96", "H88": "O87 0.96"}, "hirshfeld_charges_e": {"O87": -0.31, "H88": 0.15}, "homo_lumo_gap_eV": {"r²SCAN+rVV10": 7.19, "HSE06-D3(BJ)": 7.95}}, {"state": "the adsorbed complex", "is": "a minimum off the path, the lowest that was found with the gas whole, which may lie at another site", "energy_eV": -0.84, "lengths_Å": {"O87–H86": 1.6, "F85–H86": 0.96, "O87–H88": 0.97, "H88–F84": 1.86, "F85–Si53": 3.2}, "stiff_vibrations_per_cm": [1642, 2150, 2173, 3262, 3661, 3826], "bonded_neighbours_Å": {"Si53": "H76 1.49, Si60 2.34, Si56 2.35, Si44 2.35", "F84": "Si49 1.65", "F85": "H86 0.96", "H86": "F85 0.96", "O87": "H89 0.96, H88 0.97", "H88": "O87 0.97"}, "hirshfeld_charges_e": {"Si53": 0.07, "F84": -0.17, "F85": -0.24, "H86": 0.12, "O87": -0.22, "H88": 0.13}, "gap_eV": {"r²SCAN+rVV10": 2.08, "HSE06-D3(BJ)": 2.51}, "dipole_e_Å": -0.25}, {"state": "the path's start", "is": "a minimum", "energy_eV": -0.07, "lengths_Å": {"Si49–F85": 2.84, "O87–H86": 1.54, "Si46–H88": 5.74, "F85–H86": 0.97, "O87–H88": 0.97, "Si49–Si46": 2.41}}, {"state": "intermediate 1", "is": "a minimum", "energy_eV": 0.42, "lengths_Å": {"Si49–F85": 1.66, "O87–H86": 1.01, "Si46–H88": 4.1, "F85–H86": 1.46, "O87–H88": 1.02, "Si49–Si46": 3.4}}, {"state": "the saddle", "is": "a saddle", "energy_eV": 0.7, "lengths_Å": {"Si49–F85": 1.67, "O87–H86": 1.02, "Si46–H88": 2.72, "F85–H86": 1.43, "O87–H88": 0.99, "Si49–Si46": 3.78}, "angles_deg": {"H86–F85–Si49": 128, "Si46–Si49–F85": 89, "F85–H86–O87": 165, "H88–O87–H86": 104, "O87–H88–Si46": 138, "Si49–Si46–H88": 64}, "imaginary_wavenumber_per_cm": 299, "stiff_vibrations_per_cm": [1584, 1675, 2115, 2118, 2649, 2906, 3279], "bonded_neighbours_Å": {"Si46": "Si37 2.37, Si39 2.37, Si28 2.38", "Si49": "F84 1.61, F85 1.67, Si58 2.35, Si56 2.35", "F85": "Si49 1.67", "H86": "O87 1.02", "O87": "H88 0.99, H86 1.02, H89 1.02", "H88": "O87 0.99"}, "hirshfeld_charges_e": {"Si46": -0.12, "Si49": 0.31, "F85": -0.14, "H86": 0.15, "O87": -0.08, "H88": 0.15}, "gap_eV": {"r²SCAN+rVV10": 1.91, "HSE06-D3(BJ)": 2.32}, "dipole_e_Å": 0.22}, {"state": "the path's end", "is": "a minimum", "energy_eV": -1.24, "lengths_Å": {"Si49–F85": 1.62, "O87–H86": 0.96, "Si46–H88": 1.5, "F85–H86": 2.1, "O87–H88": 4.82, "Si49–Si46": 3.86}, "stiff_vibrations_per_cm": [1638, 2135, 2142, 2146, 3746, 3854], "bonded_neighbours_Å": {"Si46": "H88 1.50, Si28 2.33, Si39 2.35, Si37 2.35", "Si49": "F84 1.60, F85 1.62, Si56 2.37, Si58 2.37", "F85": "Si49 1.62", "H86": "O87 0.96", "O87": "H89 0.96, H86 0.96", "H88": "Si46 1.50"}, "hirshfeld_charges_e": {"Si46": 0.06, "Si49": 0.34, "F85": -0.17, "H86": 0.12, "O87": -0.29, "H88": -0.09}, "gap_eV": {"r²SCAN+rVV10": 2.11, "HSE06-D3(BJ)": 2.54}, "dipole_e_Å": -0.11}, {"state": "the surface after the step", "is": "a minimum", "lengths_Å": {"Si49–F85": 1.6, "Si46–H88": 1.49, "Si49–Si46": 3.87}, "stiff_vibrations_per_cm": [2141, 2142, 2155], "bonded_neighbours_Å": {"Si46": "H88 1.49, Si28 2.33, Si37 2.34, Si39 2.34", "Si49": "F85 1.60, F84 1.60, Si58 2.37, Si56 2.37", "F85": "Si49 1.60", "H88": "Si46 1.49"}, "hirshfeld_charges_e": {"Si46": 0.06, "Si49": 0.34, "F85": -0.18, "H88": -0.08}, "gap_eV": {"r²SCAN+rVV10": 2.11, "HSE06-D3(BJ)": 2.55}, "band_edges_from_the_vacuum_eV": {"r²SCAN+rVV10": {"highest_filled": -5.69, "lowest_empty": -3.58}, "HSE06-D3(BJ)": {"highest_filled": -5.94, "lowest_empty": -3.4}}, "dipole_e_Å": -0.25}, {"state": "the leaving gas", "is": "a molecule of H₂O", "lengths_Å": {"O87–H86": 0.96}, "stiff_vibrations_per_cm": [1637, 3783, 3886], "bonded_neighbours_Å": {"H86": "O87 0.96", "O87": "H89 0.96, H86 0.96"}, "hirshfeld_charges_e": {"H86": 0.15, "O87": -0.31}, "homo_lumo_gap_eV": {"r²SCAN+rVV10": 7.2, "HSE06-D3(BJ)": 7.96}}]}, "structures": {"about": "Positions in Å of the reacting groups and the atoms that hold them, with the vacuum along +z. The minima and saddles are r²SCAN+rVV10's. The slab is periodic in its plane, so two bonded atoms may be printed a cell apart.", "the path's start": "Si28 5.77 4.05 11.11; Si37 3.85 1.36 13.02; Si39 7.68 1.36 13.02; Si46 5.77 2.75 13.12; Si49 5.77 4.31 14.96; Si56 3.79 5.54 14.83; Si58 7.74 5.54 14.83; F84 5.77 3.91 16.53; F85 5.76 1.60 15.82; H86 5.76 1.31 16.74; O87 5.75 0.58 18.10; H88 4.97 0.01 18.10; H89 6.51 -0.01 18.10", "the saddle": "Si28 5.76 4.02 11.14; Si37 3.92 1.41 12.91; Si39 7.60 1.44 12.92; Si46 5.75 2.89 13.23; Si49 5.79 5.45 16.01; Si56 3.68 5.66 14.99; Si58 7.88 5.68 14.97; F84 5.78 6.63 17.11; F85 5.85 4.20 17.12; H86 6.01 2.80 16.87; O87 5.88 1.84 16.59; H88 5.37 1.90 15.74; H89 6.77 1.40 16.34", "the path's end": "Si28 5.76 4.08 11.00; Si37 3.83 1.34 12.95; Si39 7.69 1.34 12.95; Si46 5.76 2.67 12.86; Si49 5.76 4.93 15.99; Si56 3.72 5.60 15.01; Si58 7.81 5.60 15.01; F84 5.77 5.67 17.42; F85 5.77 3.37 16.42; H86 5.68 1.58 17.50; O87 5.62 0.68 17.86; H88 5.76 3.60 14.03; H89 6.19 0.69 18.64"}, "notes_on_the_results": {"doubts": ["Si49–Si46 and F85–H86 parted between the path's start and intermediate 1, where no saddle was located, so the saddles given are those of other parts of the step.", "The path's start lies 0.78 eV above the adsorbed complex. No path up to it was converged, so a higher saddle may lie there.", "Intermediate 1 lies 0.49 eV above the path's start. No path up to it was converged, so a higher saddle may lie there."]}, "run_times": ["search for the step's paths with the learned potential PET-MAD and D3(BJ) (89 atoms): 9,209 s on 16 vCPUs (AMD EPYC).", "starts for a second search with the learned potential PET-MAD and D3(BJ) (89 atoms): 210 s on 8 vCPUs (AMD EPYC).", "searches for saddles and their ends with a learned potential, and not DFT (89 atoms): 293 s on one shared H100.", "single points on a second search's paths with the learned potential PET-MAD and D3(BJ) (89 atoms): 58 s on 4 vCPUs (AMD EPYC).", "search for the lowest product with the learned potential PET-MAD and D3(BJ), 2 runs (86 to 89 atoms): 159 to 208 s each on 16 vCPUs (AMD EPYC).", "first guesses at the step's saddles with the learned potential PET-MAD and D3(BJ) (86 atoms): 248 s on 16 vCPUs (AMD EPYC).", "relaxations with a learned potential, and not DFT (86 atoms): 36 s on one shared H100.", "checks of the proposed structures with the learned potential PET-MAD and D3(BJ) (86 atoms): 27 s on 8 vCPUs (AMD EPYC).", "single points of a molecule or a capped cluster in HSE06-D3(BJ), ωB97M-V, r²SCAN+rVV10, in a triple-zeta basis, in PySCF, 5 runs (2 to 25 atoms): 7 to 201 s each on 8 vCPUs (AMD EPYC, Intel Xeon).", "CCSD(T) of a molecule or a capped cluster in a triple-zeta basis, with MP2 in a quadruple-zeta one, in PySCF, 5 runs (23 to 28 atoms): 847 to 3,661 s each on 16 vCPUs (AMD EPYC, Intel Xeon).", "CCSD(T) of a molecule or a capped cluster in a triple-zeta basis, with MP2 in a quadruple-zeta one, in PySCF, 3 runs (2 to 3 atoms): 6 to 10 s each on 8 vCPUs (AMD EPYC, Intel Xeon).", "single points of a molecule or a capped cluster in HSE06-D3(BJ), ωB97M-V, r²SCAN+rVV10, in a triple-zeta basis, in PySCF, 3 runs (28 atoms): 166 to 231 s each on 16 vCPUs (AMD EPYC, Intel Xeon)."]}